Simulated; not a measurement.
{"material": "amorphous SiO₂/largely crystalline HfO₂ with an oxide layer of Sm", "family": "dipole layers between amorphous silica and largely crystalline hafnia", "design": {"dopant": "Sm", "codopant": null, "share": 50}, "added_cations_1e14_per_cm2": {"Sm": 7.26}, "method": "Learned potentials made this structure. NEP89 quenched the two films, and PET-MAD relaxed them, and then, with every mass set to 25 u, melted the middle of the stack at 5000 K, held it at 3200 K for 4.5 ps, cooled it to 1400 K in 9 ps and then to 100 K, and relaxed it. r²SCAN in our DFT code at 500 eV (PAW, Γ point, dipole correction) then relaxed it for up to 12 steps, towards 0.12 eV/Å. Atoms tagged 0 stayed where the potentials put them, and those tagged 2 moved as one body. The undoped stacks' and crystalline oxides' values were calculated beforehand in our DFT code, with the same PAW files. A threshold shift is the vacuum step of a blank, which is the same stack with a layer of HfO₂, less this stack's. The learned potential is poor for open 4f shells, so it melted Y in place of Sm, and only the DFT relaxation tells the two apart. There Sm is trivalent, with its 4f electrons held in the core, so their levels are left out of the gap.", "check_against_measurements": "This method missed its check: for six elements, differences between mean shifts were 0.32 V off, where 0.25 was allowed and predicting no change gives 0.44. That supports a large change's direction, and not its size. The other quantities are unchecked. No measured shift was compared for Sm.", "limits": "There is no silicon channel, gate metal or fixed charge, and the layer was put at the interface by hand. The potentials have no explicit long-range electrostatics. PET-MAD's energies favour large dipoles more than r²SCAN's do, so it probably exaggerates differences between layers. The slab's free faces can set its gap. The melt's height is fixed by an assumed volume for each oxide, which the added thickness mostly repeats.", "note": "This is one small glass. Its step scatters from glass to glass by 0.6 to 1.2 V, depending on the layer, so only the mean of many is a prediction. A state's shares are as our DFT code divides it among the atoms, and another division would give other shares.", "caution": "Some of these results are doubtful; see the notes after them.", "zero_of_the_shifts": "The blank only adds HfO₂ to HfO₂, which should shift nothing, yet its vacuum step lies 0.26 ± 0.05 V from that of the stack with no layer, for an unknown cause. So the zero of these shifts is unsure by about that much, and those from the blank were mostly more negative than the measured ones.", "threshold_shift_of_all_cells_V": {"mean": -0.612, "standard_error": 0.08, "cells": 127, "mean_from_the_stack_with_no_layer": -0.344}, "r2SCAN": {"vacuum_step_hafnia_less_silica_eV": -0.286, "slab_gap_eV": 3.776, "highest_filled_state_shares": {"O": 0.95, "Si": 0.0, "Hf": 0.05, "Sm": 0.0}, "lowest_empty_state_shares": {"O": 0.55, "Si": 0.07, "Hf": 0.01, "Sm": 0.37}, "threshold_shift_V": -0.73, "largest_force_left_eV_per_angstrom": 0.108, "dopants": {"Sm": {"effective_coordination_number": 5.39, "oxygen_bond_angstrom": 2.322, "share_of_its_oxygens_on_Si": 0.62, "share_of_its_oxygens_on_Hf": 0.47}}, "Si_O_Si_bridges": 39, "oxygens_on_one_Si": 18, "O_O_bonds": 0}, "structure_from_the_learned_potentials": {"cell_angstrom": [10.5, 10.5, 29.0], "elements": "O Si O O O Si Si Si Si O O Si O O O O Si O O O O O O Si O Si O O O O O Si O O O O Si O O Si O O Si O Si Si O O O Si Si Si Si O Si Si O Si O O O Si Si O O O O O O O O O O Hf O O O Hf Hf Hf O O O Hf O O O O Hf Hf Hf Hf O Hf Hf O O O O O Hf Hf O O O Hf Hf Hf O O O O O O O Hf O O O O O O O Hf O O Hf Hf Hf O O Hf O O O O Hf O O O O O O Hf Sm O Sm O O O O Sm O Sm O Sm O O O Sm Sm O Sm O", "tags": "10011101111111000001100011010111011110101011100001010001110100000111000122221112212121111111212211222121222122221112111221121212211122112211221211111111111111111111", "positions_angstrom": [[3.108, 0.209, 9.393], [4.524, 10.298, 5.701], [1.972, 4.996, 6.247], [9.302, 0.737, 12.185], [9.981, 4.439, 10.837], [5.808, 3.231, 14.222], [3.104, 3.962, 6.818], [9.799, 5.895, 11.542], [5.642, 10.192, 11.207], [0.947, 8.337, 10.278], [9.398, 6.837, 10.284], [1.182, 8.048, 11.872], [4.359, 0.692, 11.56], [8.607, 2.408, 10.15], [4.598, 0.019, 7.339], [3.506, 0.895, 5.038], [0.924, 6.164, 6.713], [7.426, 4.479, 6.094], [9.435, 8.549, 8.411], [7.005, 8.619, 18.582], [6.856, 0.736, 11.084], [1.912, 10.171, 6.643], [0.801, 6.593, 8.282], [9.848, 1.529, 6.046], [0.735, 6.417, 12.148], [6.684, 8.4, 16.962], [3.828, 8.836, 5.477], [5.685, 9.538, 16.351], [4.62, 3.964, 6.15], [1.815, 1.319, 19.969], [4.379, 4.841, 10.583], [10.418, 7.591, 9.249], [3.237, 8.404, 7.996], [8.551, 2.573, 16.483], [7.175, 3.822, 13.446], [1.828, 3.405, 13.763], [3.551, 1.474, 10.309], [7.57, 10.186, 7.295], [9.476, 0.026, 14.754], [2.565, 8.672, 6.521], [5.848, 9.214, 12.421], [9.697, 3.078, 6.452], [10.218, 10.474, 13.295], [5.942, 5.988, 12.714], [7.197, 5.09, 12.378], [2.15, 1.126, 5.921], [9.974, 0.565, 7.359], [9.91, 5.659, 6.329], [6.497, 2.114, 6.682], [4.644, 4.095, 9.197], [7.138, 0.727, 6.111], [8.425, 0.984, 10.854], [8.919, 4.444, 6.8], [8.658, 4.427, 8.419], [4.135, 9.626, 8.624], [8.63, 3.99, 9.976], [5.283, 9.399, 9.771], [1.308, 3.864, 15.24], [6.092, 4.233, 8.297], [2.537, 2.336, 11.232], [2.488, 2.455, 6.817], [8.942, 10.105, 8.177], [6.124, 3.7, 6.753], [1.508, 7.546, 6.039], [8.492, 1.073, 5.266], [7.371, 4.604, 10.824], [8.881, 10.464, 9.724], [2.713, 8.067, 12.275], [3.309, 4.565, 8.283], [6.03, 0.002, 5.165], [0.724, 1.404, 5.188], [4.503, 2.461, 9.441], [3.605, 2.638, 22.144], [5.356, 3.755, 22.425], [0.109, 5.165, 21.943], [5.349, 5.126, 23.894], [1.915, 6.573, 20.15], [6.984, 10.366, 19.817], [7.08, 5.354, 19.884], [7.108, 1.172, 23.535], [7.106, 10.415, 21.953], [8.89, 3.982, 20.285], [1.854, 10.376, 23.907], [5.407, 2.682, 18.684], [7.103, 7.889, 22.136], [5.256, 9.378, 20.354], [8.882, 9.22, 20.226], [0.158, 1.422, 18.092], [1.908, 8.068, 18.706], [3.648, 0.198, 19.858], [0.154, 5.363, 19.806], [1.869, 2.743, 18.495], [3.594, 5.166, 21.944], [8.906, 2.683, 18.506], [8.859, 3.754, 22.428], [8.852, 5.129, 23.895], [1.848, 9.309, 20.324], [5.4, 3.936, 20.291], [8.861, 10.376, 23.905], [5.356, 10.377, 23.908], [5.353, 9.007, 22.435], [3.686, 5.538, 19.771], [3.602, 10.414, 21.951], [8.956, 6.529, 16.714], [0.108, 2.639, 22.146], [3.599, 6.417, 23.529], [1.856, 3.756, 22.432], [0.052, 0.162, 19.836], [0.107, 10.416, 21.947], [0.102, 7.89, 22.139], [5.359, 2.319, 23.954], [1.848, 7.569, 23.958], [8.786, 1.222, 19.896], [3.392, 6.859, 18.041], [3.675, 1.687, 18.3], [3.607, 1.17, 23.535], [5.461, 6.428, 19.801], [8.779, 6.472, 19.649], [6.247, 6.886, 16.667], [1.858, 2.319, 23.962], [5.354, 7.566, 23.957], [10.315, 4.557, 15.232], [3.847, 4.203, 18.184], [7.101, 6.419, 23.524], [4.012, 7.505, 15.081], [7.098, 5.165, 21.939], [3.647, 9.109, 16.242], [8.854, 9.007, 22.431], [0.108, 1.168, 23.535], [5.414, 1.317, 20.13], [8.172, 9.005, 16.546], [9.053, 7.99, 18.306], [7.11, 2.64, 22.141], [8.849, 7.569, 23.956], [1.903, 4.025, 20.15], [0.112, 9.332, 18.278], [1.852, 9.007, 22.432], [3.601, 7.89, 22.145], [2.224, 5.163, 15.713], [6.909, 1.231, 18.092], [1.852, 5.127, 23.905], [8.857, 2.32, 23.962], [1.621, 8.557, 16.344], [0.102, 6.421, 23.528], [4.666, 7.624, 13.047], [0.072, 3.982, 18.324], [4.338, 5.692, 16.431], [3.064, 0.221, 15.352], [0.124, 8.947, 12.755], [4.441, 3.377, 13.333], [3.318, 9.55, 18.2], [3.12, 1.467, 13.542], [5.999, 1.68, 14.606], [7.485, 0.683, 15.887], [0.395, 6.771, 18.208], [2.868, 4.327, 12.015], [5.793, 4.173, 15.567], [8.641, 5.866, 12.68], [7.159, 4.061, 18.244], [8.055, 4.688, 15.999], [0.836, 0.347, 16.081], [1.116, 0.673, 13.67], [0.501, 6.594, 15.995], [1.584, 2.605, 16.271]]}, "structure_after_r2SCAN": {"cell_angstrom": [10.5, 10.5, 29.0], "elements": "O Si O O O Si Si Si Si O O Si O O O O Si O O O O O O Si O Si O O O O O Si O O O O Si O O Si O O Si O Si Si O O O Si Si Si Si O Si Si O Si O O O Si Si O O O O O O O O O O Hf O O O Hf Hf Hf O O O Hf O O O O Hf Hf Hf Hf O Hf Hf O O O O O Hf Hf O O O Hf Hf Hf O O O O O O O Hf O O O O O O O Hf O O Hf Hf Hf O O Hf O O O O Hf O O O O O O Hf Sm O Sm O O O O Sm O Sm O Sm O O O Sm Sm O Sm O", "tags": "10011101111111000001100011010111011110101011100001010001110100000111000122221112212121111111212211222121222122221112111221121212211122112211221211111111111111111111", "positions_angstrom": [[3.081, 0.2, 9.333], [4.524, 10.298, 5.701], [1.972, 4.996, 6.247], [9.277, 0.721, 12.13], [10.174, 4.459, 10.725], [5.735, 3.15, 14.031], [3.104, 3.962, 6.818], [9.919, 5.875, 11.494], [5.695, 10.33, 11.144], [0.976, 8.374, 10.175], [9.433, 6.845, 10.297], [1.235, 8.098, 11.756], [4.366, 0.761, 11.452], [8.855, 2.37, 10.054], [4.598, 0.019, 7.339], [3.506, 0.895, 5.038], [0.924, 6.164, 6.713], [7.426, 4.479, 6.094], [9.435, 8.549, 8.411], [7.018, 8.442, 18.3], [6.85, 0.944, 10.955], [1.912, 10.171, 6.643], [0.801, 6.593, 8.282], [9.848, 1.529, 6.046], [0.87, 6.428, 12.041], [6.758, 8.217, 16.672], [3.828, 8.836, 5.477], [5.737, 9.342, 16.065], [4.62, 3.964, 6.15], [1.876, 1.197, 19.761], [4.438, 4.884, 10.557], [10.417, 7.599, 9.227], [3.237, 8.404, 7.996], [8.601, 2.374, 16.278], [7.192, 3.71, 13.376], [1.731, 3.302, 13.554], [3.519, 1.493, 10.204], [7.57, 10.186, 7.295], [9.5, -0.103, 14.596], [2.565, 8.672, 6.521], [6.008, 9.375, 12.36], [9.697, 3.078, 6.452], [10.241, 10.408, 13.161], [6.218, 6.003, 12.68], [7.366, 4.995, 12.356], [2.15, 1.126, 5.921], [9.974, 0.565, 7.359], [9.91, 5.659, 6.329], [6.497, 2.114, 6.682], [4.66, 4.109, 9.188], [7.138, 0.727, 6.111], [8.448, 1.011, 10.795], [8.919, 4.444, 6.8], [8.658, 4.427, 8.419], [4.135, 9.626, 8.624], [8.793, 3.949, 9.942], [5.302, 9.444, 9.759], [1.258, 3.762, 15.042], [6.092, 4.233, 8.297], [2.449, 2.346, 11.029], [2.488, 2.455, 6.817], [8.942, 10.105, 8.177], [6.124, 3.7, 6.753], [1.508, 7.546, 6.039], [8.492, 1.073, 5.266], [7.544, 4.506, 10.815], [8.816, 10.404, 9.723], [2.757, 8.233, 12.108], [3.309, 4.565, 8.283], [6.03, 0.002, 5.165], [0.724, 1.404, 5.188], [4.504, 2.47, 9.362], [3.638, 2.491, 21.879], [5.388, 3.608, 22.161], [0.141, 5.018, 21.679], [5.381, 4.978, 23.63], [1.946, 6.433, 19.891], [6.994, 10.223, 19.54], [7.116, 5.213, 19.634], [7.141, 1.024, 23.27], [7.139, 10.268, 21.688], [8.924, 3.839, 20.028], [1.887, 10.228, 23.642], [5.429, 2.536, 18.424], [7.135, 7.742, 21.871], [5.292, 9.235, 20.085], [8.918, 9.078, 19.954], [0.229, 1.358, 17.93], [1.953, 7.918, 18.453], [3.683, 0.066, 19.608], [0.177, 5.252, 19.546], [1.941, 2.648, 18.293], [3.626, 5.018, 21.679], [8.97, 2.557, 18.279], [8.892, 3.606, 22.163], [8.885, 4.981, 23.63], [1.861, 9.169, 20.061], [5.42, 3.802, 20.028], [8.893, 10.229, 23.64], [5.388, 10.229, 23.643], [5.386, 8.859, 22.17], [3.729, 5.404, 19.53], [3.635, 10.267, 21.686], [8.931, 6.422, 16.548], [0.14, 2.491, 21.881], [3.632, 6.27, 23.264], [1.889, 3.609, 22.167], [0.109, 0.045, 19.601], [0.14, 10.269, 21.682], [0.134, 7.743, 21.874], [5.392, 2.171, 23.69], [1.881, 7.422, 23.694], [8.802, 1.067, 19.618], [3.456, 6.732, 17.814], [3.702, 1.541, 18.049], [3.64, 1.022, 23.27], [5.506, 6.286, 19.532], [8.812, 6.341, 19.429], [6.303, 6.718, 16.314], [1.891, 2.171, 23.697], [5.386, 7.419, 23.692], [10.258, 4.394, 15.018], [3.811, 4.048, 17.96], [7.133, 6.272, 23.259], [4.008, 7.406, 14.764], [7.131, 5.017, 21.675], [3.701, 8.961, 16.025], [8.886, 8.859, 22.166], [0.14, 1.02, 23.27], [5.446, 1.186, 19.881], [8.235, 8.859, 16.291], [9.091, 7.891, 18.113], [7.142, 2.492, 21.876], [8.882, 7.421, 23.691], [1.919, 3.898, 19.924], [0.148, 9.262, 17.998], [1.884, 8.859, 22.167], [3.634, 7.742, 21.88], [2.141, 5.104, 15.425], [6.867, 1.053, 17.823], [1.885, 4.979, 23.641], [8.89, 2.172, 23.697], [1.701, 8.41, 16.148], [0.134, 6.273, 23.264], [4.799, 7.624, 12.753], [0.104, 3.893, 18.065], [4.304, 5.527, 16.122], [3.12, 0.089, 15.219], [0.08, 8.865, 12.619], [4.387, 3.563, 13.217], [3.359, 9.415, 17.966], [3.209, 1.459, 13.477], [5.759, 1.548, 14.204], [7.43, 0.551, 15.571], [0.402, 6.688, 17.963], [2.639, 4.388, 11.83], [5.772, 3.85, 15.5], [8.845, 5.702, 12.686], [7.193, 3.907, 18.014], [8.022, 4.557, 15.798], [0.854, 0.195, 15.981], [1.159, 0.552, 13.482], [0.404, 6.591, 15.612], [1.652, 2.531, 16.054]]}, "notes_on_the_results": {"known_limit": "Where our DFT code holds a lanthanide's 4f shell in the core, it uses pslibrary's PAW files with an added f projector. That projector was set by agreement with VASP, so a repeat in VASP isn't wholly independent. "}, "run_times": ["melt and quench of 2 cells with the learned potential PET-MAD, 64 runs (164 atoms): 2,172 to 5,386 s each on 4 vCPUs (AMD EPYC, Intel Xeon).", "r²SCAN relaxation in our DFT code, 128 runs (164 atoms): 154 to 1,190 s each on 16 vCPUs (AMD EPYC, Intel Xeon).", "HSE06 single point in our DFT code, 4 runs (164 atoms): 457 to 624 s each on 16 vCPUs (AMD EPYC)."]}